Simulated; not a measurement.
{"formula": "Mo3Al8", "space_group": "C2/m", "property": "pair of antisites", "of": {"defect": "Al and Mo on each other's sites", "charge": 0}, "method": {"name": "r²SCAN supercell, relaxed in a fixed cell", "program": "dft", "known_error": "It wasn't checked against measurement; in seven tests a larger cell changed it by up to 0.34 eV, and may change it by more where the two atoms aren't neighbours or leave their sites."}, "notes": ["Two nearby atoms of unlike elements, from among Al and Mo, were exchanged in a supercell of 66 atoms that repeats every 9.9 Å, and all atoms were relaxed in the fixed cell.", "An element's sites are numbered in the order in which the structure lists them."], "caution": "Some of these results are doubtful; see the notes after them.", "structure": {"cell": {"a": 9.175, "b": 3.632, "c": 10.026, "beta": 100.91}, "sites": [["Mo", "2a", 0, 0, 0], ["Mo", "4i", 0.0947, 0, 0.6595], ["Al", "4i", 0.1865, 0, 0.2777], ["Al", "4i", 0.2724, 0, 0.9098], ["Al", "4i", 0.3681, 0, 0.5417], ["Al", "4i", 0.4603, 0, 0.1795]], "relaxed_in": "r²SCAN", "starting_structure": "a calculated one from the Materials Project"}, "values": {"energy_to_exchange_two_nearby_atoms_eV": 2.45}, "ground_state": {"method": "r²SCAN", "program": "dft", "energy_above_hull_meV_per_atom": 0, "magnetic_order": "none"}, "notes_on_the_results": {"notes": ["The cheapest pair is Al1–Mo2 (2.69 Å), whose exchange takes 2.45 eV.", "The mean distance to the atoms that were nearest to each site goes from 2.76 to 2.80 Å with Mo on Al1's site and from 2.72 to 2.79 Å with Al on Mo2's site. The distances that shorten by 0.4 Å or more, to under 3.6 Å, are 1 Al–Mo from 3.34 to 2.76 Å and 1 Al–Al from 4.07 to 3.60 Å.", "The defect shifts the Fermi level of so small a cell, so the energy can lie 0.5 eV above a lone defect's.", "A learned potential (PET-OMat) gave DFT its first guesses, and found no other low minimum by pushing the atoms around this pair, leaving aside any in which it goes back. Also relaxed: Al1–Mo2 (2.77 Å), 0.46 eV higher; Al4–Mo2 (2.54 Å), 0.65 eV higher; Al3–Mo2 (2.97 Å), 0.77 eV higher; Al3–Mo2 (2.84 Å), 1.13 eV higher; Al3–Mo2 (2.78 Å), 1.18 eV higher; Al2–Mo2 (2.72 Å), 1.29 eV higher. Further pairs were relaxed only with that potential, which puts Al2–Mo1 (2.81 Å), Al2–Mo1 (2.79 Å), Al4–Mo1 (2.63 Å) and 2 more higher, though it can misrank them.", "The remaining notes are on the crystal's structure and ground state.", "The ground state's bands, in r²SCAN, touch or overlap only slightly, and that functional can close a real gap."]}, "run_times": {"this_property": ["The learned potential PET-OMat, relaxations of a supercell with an antisite pair (66 atoms, 12 defect positions): 27 s on 16 vCPUs (Intel Xeon).", "r²SCAN relaxation in a fixed cell, 10 runs (66 atoms, 18 k-points): from 2.0 min (6 steps) to 6.7 min (7 steps) on 16 vCPUs, summing to 36 min.", "r²SCAN single point, 14 runs: from 30 s (11 atoms, 960 k-points) to 5.4 min (66 atoms, 18 k-points, spin-polarised) on 16 vCPUs, summing to 43 min.", "r²SCAN single point (11 atoms, 108 k-points): 19 s on 4 vCPUs (Intel Xeon).", "Together these used 21 vCPU-hours.", "Its runs, timed or not, include those on the perfect crystal."]}}